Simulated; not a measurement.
{"material": "P2₁/m HfTe₃(001) on Pm-3m YMg(100)", "family": "joints between two conductors", "design": {"substrate": "YMg", "film": "HfTe3", "fit": 1}, "method": "One abrupt interface between two stoichiometric slabs in vacuum, at 0 K, with the film strained to the substrate. Indices are on the axes of each space group's standard setting. Each crystal was relaxed beforehand in r²SCAN+rVV10 in VASP. The learned potential PET-MAD ranked its faces and endings, and with D3 chose the arrangement, and but for magnetic metals and some other magnets set the film's thinning and inner displacements and each slab's far face, which DFT holds as they are. r²SCAN+rVV10 in our DFT code (PAW, 480 eV, dipole correction) relaxed up to 6 Å on each side of the interface, and the same atoms of each slab alone, for up to three pairs of endings. The values are those of the pair with the highest work of separation less the cost of its two cuts, which is the potential's less what the bare slabs gain in DFT.", "check_against_measurements": {"summary": "The works were compared with published values for 30 pairs. The 6 pairs of solid elements, whose values rest on estimated surface energies, were 0.27 J/m² off (root mean square), but the 24 of a metal on a carbide, nitride or boride, mostly measured as liquid drops and then raised by 28% (the median by which the solid metals' calculated surface energies exceed their liquids' measured surface tensions), were 1.3 J/m² too high on average, and their differences hardly beat predicting none (1.15 against 1.26 J/m²). The work functions of 41 faces, nearly all of elements, were 0.31 eV off, and 0.11 eV too low on average. Works between other compounds, and the distance, are unchecked. About a fifth of the library was added after this comparison: most of its magnets, ordered alloys and semimetals, every crystal of over 24 atoms, and those with Pr, Nd or a noble gas.", "properties": {"work of separation": {"bar": "missed, with an error in a change of 1.18 J/m², against a bar of 0.45 and 1.44 for predicting no change", "least_change_taken_as_resolved": "1.45 J/m²"}, "contact potential": {"bar": "missed, with an error in a change of 0.41 eV, against a bar of 0.30 and 0.82 for predicting no change", "least_change_taken_as_resolved": "0.45 eV"}}}, "warnings": ["Nothing tests how far the two crystals would react in time, or whether this interface could be grown. Other faces, endings or oxygen contents can give very different values."], "caution": "Some of these results are doubtful; see the notes after them.", "substrate": {"formula": "YMg", "space_group": "Pm-3m", "lattice_lengths_A": [3.802, 3.802, 3.802], "face": "(100)", "cells_in_the_ending": 1, "outer_planes_before_relaxing": "Y, Mg at 1.9 Å", "on_the_relaxed_bare_face": "each element's outermost atom lies at a depth of 0.0 Å for Y and 1.8 Å for Mg", "bare_work_function_eV": 3.03}, "film": {"formula": "HfTe3", "space_group": "P2_1/m", "lattice_lengths_A": [5.902, 3.93, 10.174], "face": "(001)", "cells_in_the_ending": 1, "outer_planes_before_relaxing": "Te₂, Hf at 1.7 Å, Te at 2.8 Å", "on_the_relaxed_bare_face": "each element's outermost atom lies at a depth of 0.0 Å for Te and 1.7 Å for Hf", "note": "The lattice lengths are the unstrained crystal's, and the bare levels the strained film's.", "bare_work_function_eV": 4.91}, "fit": "6 cells of HfTe₃(001) on 10 of YMg(100), with [100] along [013], in 144.6 Å² and 176 atoms; the film is strained by +2.0% and +1.9% in the plane and −0.9% along its normal", "values": {"work_of_separation_J_per_m2": 2.54, "shortest_distance_across_A": 2.87, "contact_potential_eV": 1.88}, "standard_errors": {}, "definitions": {"work_of_separation_J_per_m2": "The energy to part the interface into two relaxed slabs, with the film still strained.", "shortest_distance_across_A": "The shortest distance between an atom of the substrate and one of the film.", "contact_potential_eV": "The film's work function less the substrate's, on the bare faces that join."}, "search": ["the learned potential PET-MAD, with D3's dispersion, relaxed 32 placings of 2 pairs of endings, and has a work of separation of 2.68 J/m² for this one", "YMg ends, before relaxing and in one cell of its face, in Y, Mg at 1.9 Å", "HfTe₃ ends, before relaxing and in one cell of its face, in Te₂, Hf at 1.7 Å, Te at 2.8 Å"], "other_endings": [], "bonding": "shortest distance across 2.87 Å (Te–Y, the film's atom first); contacts within 1.17 times their covalent radii and 0.7 Å of both atoms' shortest: Te–Y 22.1 per nm² at 2.87–3.39 Å, Te–Mg 2.8 per nm² at 2.94–3.00 Å", "structure": {"cell_A": [[3.802, 11.407, 0.0], [-11.407, 3.802, 0.0], [0.0, 0.0, 46.08]], "symbols": "Mg Y Mg Y Mg Y Mg Y Mg Y Mg Y Mg Y Mg Y Mg Y Mg Y Mg Y Mg Y Mg Y Mg Y Mg Y Mg Y Mg Y Mg Y Mg Y Mg Y Mg Y Mg Y Mg Y Mg Y Mg Y Mg Y Mg Y Mg Y Mg Y Mg Y Mg Y Mg Y Mg Y Mg Y Mg Y Mg Y Mg Y Mg Y Mg Y Mg Y Te Te Hf Te Te Hf Te Te Te Te Hf Te Te Hf Te Te Te Te Hf Te Te Hf Te Te Te Te Hf Te Te Hf Te Te Te Te Hf Te Te Hf Te Te Te Te Hf Te Te Hf Te Te Te Te Hf Te Te Hf Te Te Te Te Hf Te Te Hf Te Te Te Te Hf Te Te Hf Te Te Te Te Hf Te Te Hf Te Te Te Te Hf Te Te Hf Te Te Te Te Hf Te Te Hf Te Te", "substrate_atoms": 80, "positions_from_the_learned_potential_A": [[-5.7, 5.7, 6.62], [-7.61, 3.8, 8.57], [-5.7, 5.7, 10.48], [-7.6, 3.8, 12.35], [-5.7, 5.7, 14.25], [-7.59, 3.74, 16.12], [-5.79, 5.59, 18.16], [-7.75, 3.31, 20.55], [-5.7, 9.51, 6.62], [-7.61, 7.6, 8.57], [-5.7, 9.51, 10.48], [-7.6, 7.6, 12.35], [-5.7, 9.51, 14.25], [-7.65, 7.54, 16.16], [-5.84, 9.4, 18.01], [-7.98, 7.66, 20.15], [-5.7, 13.31, 6.62], [-7.61, 11.41, 8.57], [-5.7, 13.31, 10.48], [-7.6, 11.41, 12.35], [-5.7, 13.31, 14.25], [-7.54, 11.45, 16.14], [-5.83, 13.49, 18.12], [-7.27, 11.24, 20.17], [-1.9, 5.7, 6.62], [-3.8, 3.8, 8.57], [-1.9, 5.7, 10.48], [-3.8, 3.8, 12.35], [-1.9, 5.7, 14.25], [-3.8, 3.82, 16.12], [-2.09, 5.8, 18.02], [-3.97, 3.54, 20.45], [-1.9, 9.51, 6.62], [-3.8, 7.6, 8.57], [-1.9, 9.51, 10.48], [-3.8, 7.6, 12.35], [-1.9, 9.51, 14.25], [-3.87, 7.63, 16.16], [-1.8, 9.37, 17.99], [-4.01, 7.76, 20.13], [-1.9, 13.31, 6.62], [-3.8, 11.41, 8.57], [-1.9, 13.31, 10.48], [-3.8, 11.41, 12.35], [-1.9, 13.31, 14.25], [-3.81, 11.41, 16.12], [-5.6, 2.05, 18.08], [-3.7, 11.43, 19.5], [-9.51, 5.7, 6.62], [3.8, 11.41, 8.57], [-9.5, 5.7, 10.48], [0.0, 0.0, 12.35], [-9.51, 5.7, 14.25], [-0.02, 0.06, 16.13], [-9.38, 5.51, 18.07], [0.11, 0.45, 20.44], [1.9, 5.7, 6.62], [-0.0, 3.8, 8.57], [-9.5, 9.51, 10.48], [-0.0, 3.8, 12.35], [1.9, 5.7, 14.25], [0.02, 3.82, 16.13], [-9.36, 9.6, 18.03], [-0.06, 3.83, 19.56], [1.9, 9.51, 6.62], [-0.0, 7.6, 8.57], [1.9, 9.51, 10.48], [-0.0, 7.6, 12.35], [1.9, 9.51, 14.25], [0.04, 7.57, 16.16], [2.06, 9.53, 18.09], [0.14, 7.53, 19.97], [-1.9, 1.9, 6.62], [-0.0, 11.41, 8.57], [-1.9, 1.9, 10.48], [-0.0, 11.41, 12.35], [-1.9, 1.9, 14.25], [-0.02, 11.38, 16.16], [-1.97, 1.9, 18.0], [0.19, 11.51, 20.01], [-1.8, 7.98, 39.46], [-0.92, 10.63, 39.4], [0.54, 8.65, 37.77], [1.49, 11.51, 36.65], [-1.37, 9.28, 35.61], [-0.41, 12.15, 34.5], [1.04, 10.17, 32.87], [0.03, 7.11, 32.8], [-1.36, 9.35, 29.49], [-0.45, 11.98, 29.41], [0.99, 10.01, 27.79], [0.02, 7.19, 26.87], [-0.84, 10.84, 25.5], [-1.73, 8.2, 24.9], [-2.16, 1.58, 22.49], [2.2, 9.48, 21.04], [-3.7, 2.27, 39.46], [-2.82, 4.92, 39.4], [-1.36, 2.95, 37.77], [-0.41, 5.81, 36.65], [-3.27, 3.58, 35.61], [-2.31, 6.44, 34.5], [-0.86, 4.47, 32.87], [-1.88, 1.4, 32.8], [-3.26, 3.65, 29.49], [-2.35, 6.28, 29.41], [-0.91, 4.31, 27.79], [-1.74, 1.51, 26.6], [-2.77, 5.04, 25.52], [-3.69, 2.39, 24.77], [0.11, 7.27, 23.04], [-1.99, 5.62, 20.92], [2.0, 6.71, 39.46], [2.89, 9.36, 39.4], [-7.07, 11.19, 37.77], [-6.11, 14.05, 36.65], [2.44, 8.02, 35.61], [3.39, 10.88, 34.5], [-6.57, 12.71, 32.87], [-7.58, 9.64, 32.8], [2.45, 8.08, 29.49], [3.35, 10.72, 29.41], [-6.61, 12.55, 27.79], [-7.37, 9.74, 26.74], [2.9, 9.4, 25.54], [2.06, 6.74, 24.91], [-9.72, 3.3, 22.95], [-4.96, 11.42, 22.06], [0.1, 1.01, 39.46], [0.98, 3.66, 39.4], [-8.97, 5.48, 37.77], [-8.01, 8.34, 36.65], [0.54, 2.31, 35.61], [1.49, 5.18, 34.5], [-8.47, 7.01, 32.87], [-9.48, 3.94, 32.8], [0.54, 2.38, 29.49], [1.45, 5.01, 29.41], [-8.52, 6.84, 27.79], [-9.61, 4.19, 26.62], [1.07, 3.94, 25.58], [0.19, 1.49, 24.38], [-7.8, 9.43, 22.76], [-10.19, 6.76, 22.01], [-5.6, 9.24, 39.46], [-4.72, 11.9, 39.4], [-3.27, 9.92, 37.77], [-2.31, 12.78, 36.65], [-5.17, 10.55, 35.61], [-4.21, 13.42, 34.5], [-2.76, 11.44, 32.87], [-3.78, 8.38, 32.8], [-5.16, 10.62, 29.49], [-4.26, 13.25, 29.41], [-2.81, 11.28, 27.79], [-3.86, 8.62, 26.72], [-4.59, 12.22, 25.63], [-5.51, 9.76, 24.51], [-5.76, 2.39, 22.79], [-1.81, 9.64, 20.95], [-7.5, 3.54, 39.46], [-6.62, 6.19, 39.4], [-5.17, 4.21, 37.77], [-4.21, 7.08, 36.65], [-7.07, 4.85, 35.61], [-6.11, 7.71, 34.5], [-4.66, 5.74, 32.87], [-5.68, 2.67, 32.8], [-7.06, 4.92, 29.49], [-6.16, 7.55, 29.41], [-4.71, 5.58, 27.79], [-5.65, 2.79, 26.8], [-6.62, 6.23, 25.52], [-7.5, 3.61, 24.79], [-3.96, 7.87, 23.2], [-6.01, 5.7, 21.11]], "relaxed_positions_A": [[-5.7, 5.7, 6.62], [-7.61, 3.8, 8.57], [-5.7, 5.7, 10.48], [-7.6, 3.8, 12.35], [-5.7, 5.7, 14.25], [-7.6, 3.73, 16.11], [-5.79, 5.56, 18.18], [-7.71, 3.25, 20.62], [-5.7, 9.51, 6.62], [-7.61, 7.6, 8.57], [-5.7, 9.51, 10.48], [-7.6, 7.6, 12.35], [-5.7, 9.51, 14.25], [-7.66, 7.53, 16.15], [-5.85, 9.4, 18.01], [-7.97, 7.64, 20.2], [-5.7, 13.31, 6.62], [-7.61, 11.41, 8.57], [-5.7, 13.31, 10.48], [-7.6, 11.41, 12.35], [-5.7, 13.31, 14.25], [-7.52, 11.45, 16.12], [-5.84, 13.47, 18.12], [-7.32, 11.23, 20.24], [-1.9, 5.7, 6.62], [-3.8, 3.8, 8.57], [-1.9, 5.7, 10.48], [-3.8, 3.8, 12.35], [-1.9, 5.7, 14.25], [-3.79, 3.81, 16.14], [-2.09, 5.78, 18.04], [-3.97, 3.5, 20.54], [-1.9, 9.51, 6.62], [-3.8, 7.6, 8.57], [-1.9, 9.51, 10.48], [-3.8, 7.6, 12.35], [-1.9, 9.51, 14.25], [-3.86, 7.63, 16.17], [-1.82, 9.38, 18.01], [-3.97, 7.7, 20.1], [-1.9, 13.31, 6.62], [-3.8, 11.41, 8.57], [-1.9, 13.31, 10.48], [-3.8, 11.41, 12.35], [-1.9, 13.31, 14.25], [-3.79, 11.4, 16.11], [-5.62, 2.03, 18.11], [-3.78, 11.38, 19.51], [-9.51, 5.7, 6.62], [3.8, 11.41, 8.57], [-9.5, 5.7, 10.48], [0.0, 0.0, 12.35], [-9.51, 5.7, 14.25], [-0.04, 0.08, 16.12], [-9.4, 5.52, 18.06], [0.09, 0.46, 20.49], [1.9, 5.7, 6.62], [-0.0, 3.8, 8.57], [-9.5, 9.51, 10.48], [0.0, 3.8, 12.35], [1.9, 5.7, 14.25], [0.04, 3.82, 16.1], [-9.34, 9.62, 18.04], [-0.02, 3.87, 19.54], [1.9, 9.51, 6.62], [-0.0, 7.6, 8.57], [1.9, 9.51, 10.48], [0.0, 7.6, 12.35], [1.9, 9.51, 14.25], [0.04, 7.56, 16.19], [2.08, 9.52, 18.11], [0.11, 7.53, 20.0], [-1.9, 1.9, 6.62], [-0.0, 11.41, 8.57], [-1.9, 1.9, 10.48], [0.0, 11.41, 12.35], [-1.9, 1.9, 14.25], [-0.02, 11.37, 16.18], [-1.95, 1.91, 18.02], [0.19, 11.47, 19.98], [-1.79, 8.05, 39.48], [-0.91, 10.7, 39.42], [0.55, 8.73, 37.79], [1.5, 11.59, 36.67], [-1.35, 9.36, 35.63], [-0.4, 12.22, 34.52], [1.05, 10.25, 32.89], [0.04, 7.18, 32.82], [-1.35, 9.43, 29.51], [-0.44, 12.06, 29.43], [1.0, 10.09, 27.81], [0.05, 7.25, 26.91], [-0.85, 10.85, 25.54], [-1.75, 8.18, 24.95], [-2.19, 1.48, 22.59], [2.18, 9.48, 21.11], [-3.69, 2.35, 39.48], [-2.81, 5.0, 39.42], [-1.35, 3.02, 37.79], [-0.4, 5.89, 36.67], [-3.26, 3.66, 35.63], [-2.3, 6.52, 34.52], [-0.85, 4.55, 32.89], [-1.86, 1.48, 32.82], [-3.25, 3.72, 29.51], [-2.34, 6.36, 29.43], [-0.9, 4.38, 27.81], [-1.74, 1.58, 26.65], [-2.76, 5.11, 25.56], [-3.68, 2.46, 24.8], [0.08, 7.27, 23.07], [-1.98, 5.56, 20.97], [2.01, 6.79, 39.48], [2.9, 9.44, 39.42], [-7.06, 11.26, 37.79], [-6.1, 14.12, 36.67], [2.45, 8.09, 35.63], [3.4, 10.96, 34.52], [-6.55, 12.79, 32.89], [-7.57, 9.72, 32.82], [2.46, 8.16, 29.51], [3.36, 10.79, 29.43], [-6.6, 12.62, 27.81], [-7.38, 9.81, 26.76], [2.91, 9.47, 25.56], [2.05, 6.78, 24.92], [-9.68, 3.37, 22.97], [-4.97, 11.46, 22.12], [0.11, 1.08, 39.48], [0.99, 3.73, 39.42], [-8.96, 5.56, 37.79], [-8.0, 8.42, 36.67], [0.55, 2.39, 35.63], [1.5, 5.25, 34.52], [-8.46, 7.08, 32.89], [-9.47, 4.02, 32.82], [0.56, 2.46, 29.51], [1.46, 5.09, 29.43], [-8.51, 6.92, 27.81], [-9.58, 4.24, 26.68], [1.07, 3.97, 25.63], [0.18, 1.48, 24.41], [-7.8, 9.38, 22.83], [-10.28, 6.81, 22.06], [-5.59, 9.32, 39.48], [-4.71, 11.97, 39.42], [-3.25, 9.99, 37.79], [-2.3, 12.86, 36.67], [-5.16, 10.63, 35.63], [-4.2, 13.49, 34.52], [-2.75, 11.52, 32.89], [-3.77, 8.45, 32.82], [-5.15, 10.69, 29.51], [-4.25, 13.33, 29.43], [-2.8, 11.36, 27.81], [-3.86, 8.67, 26.75], [-4.59, 12.25, 25.66], [-5.49, 9.77, 24.52], [-5.77, 2.4, 22.9], [-1.84, 9.65, 20.96], [-7.49, 3.62, 39.48], [-6.61, 6.27, 39.42], [-5.16, 4.29, 37.79], [-4.2, 7.15, 36.67], [-7.06, 4.92, 35.63], [-6.1, 7.79, 34.52], [-4.65, 5.81, 32.89], [-5.67, 2.75, 32.82], [-7.05, 4.99, 29.51], [-6.15, 7.62, 29.43], [-4.7, 5.65, 27.81], [-5.64, 2.85, 26.84], [-6.61, 6.29, 25.55], [-7.51, 3.66, 24.82], [-3.93, 7.9, 23.19], [-6.02, 5.68, 21.17]], "largest_force_eV_per_A": 0.032}, "notes_on_the_results": {"warnings": ["The joined cell has rearranged, moving an atom of Te in HfTe₃ by 3.3 Å, and another search could end elsewhere.", "The crystals have begun to react or mix, and the values include that. These atoms have lost at least half of their shortest bonds to their own crystal, and are bonded to the other: 4 Te of HfTe₃ (from Hf to Y)."]}, "run_times": ["structure search with the learned potential PET-MAD and D3 (176 atoms): 412 s on 16 vCPUs (AMD EPYC).", "r²SCAN+rVV10 relaxation of a slab in our DFT code, 3 runs (80 to 176 atoms): 79 to 957 s each on 16 vCPUs (AMD EPYC).", "r²SCAN+rVV10 single point of a slab in our DFT code (176 atoms): 489 s on 60 vCPUs (Intel Xeon).", "r²SCAN+rVV10 single point of a slab in our DFT code, 2 runs (80 to 96 atoms): 143 to 340 s each on 16 vCPUs (AMD EPYC)."]}